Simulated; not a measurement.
{"formula": "La5ZnAl4", "space_group": "P4/mmm", "property": "Bader charges", "method": {"name": "r²SCAN, with Bader's analysis of the density", "program": "our DFT code", "known_error": "In our tests on over 100 crystals, our DFT code's and VASP's mean charges of an element differed by 0.01 e in the median, and by about 0.3 e at most, in perchlorates, where our DFT code's match a calculation with all the electrons."}, "notes": ["A Bader charge is not an oxidation state: in a salt it's usually smaller, and in an alloy it also counts how the atoms share the space.", "Our own script averages the atoms' charges, and gives any maximum of the density on a bond between two like atoms of a non-metal or metalloid to those atoms.", "Electrons between the atoms, as in an electride, count as an atom's unless the density has a maximum there."], "values": {"mean_charges_e": {"La": 1.11, "Zn": -1.06, "Al": -1.12}, "mean_basin_volumes_Å3": {"La": 25.5, "Zn": 27.1, "Al": 30.1}}, "structure": {"cell": {"a": 3.78, "c": 19.258}, "sites": [["La", "1a", 0, 0, 0], ["La", "2g", 0, 0, 0.2009], ["La", "2g", 0, 0, 0.4024], ["Zn", "1d", 0.5, 0.5, 0.5], ["Al", "2h", 0.5, 0.5, 0.1001], ["Al", "2h", 0.5, 0.5, 0.3029]], "relaxed_in": "r²SCAN", "starting_structure": "a calculated one from the Alexandria database"}, "ground_state": {"method": "r²SCAN", "program": "our DFT code", "energy_above_hull_meV_per_atom": 71, "magnetic_order": "none"}, "run_times": {"this_property": ["Our DFT code, r²SCAN single point with Bader charges (10 atoms, 324 k-points): 22 s on 4 vCPUs (AMD EPYC)."]}}